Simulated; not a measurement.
{"formula": "Sc6As2PS3", "space_group": "C2/m", "property": "electric field gradients and quadrupole couplings", "method": {"name": "r²SCAN", "program": "dft", "known_error": "In our tests on 74 crystals, 83 quadrupole couplings of various elements lay typically 10% from the measured ones, and within 25% four times in five, though small ones can be far off."}, "notes": ["The gradients are for atoms at rest. Vzz is the tensor's principal value of largest size. A coupling is the size of eQVzz/h, for the isotope's tabulated quadrupole moment Q (Stone, IAEA, INDC(NDS)-0833, 2021). A site's number counts its element's sites in the structure's order."], "caution": "Some of these results are doubtful; see the notes after them.", "structure": {"cell": {"a": 16.404, "b": 3.762, "c": 7.535, "beta": 103.2}, "sites": [["Sc", "4i", 0.1631, 0, 0.0795], ["Sc", "4i", 0.1657, 0, 0.5843], ["Sc", "4i", 0.4993, 0, 0.2404], ["As", "4i", 0.3333, 0, 0.6667], ["P", "2a", 0, 0, 0], ["S", "2c", 0, 0, 0.5], ["S", "4i", 0.3327, 0, 0.1665]], "relaxed_in": "r²SCAN", "starting_structure": "a calculated one from the Alexandria database"}, "values": {"sites": {"Sc1": {"Vzz_1e21_V_per_m2": 0.22, "asymmetry": 0.05, "isotope": "45Sc", "quadrupole_coupling_size_MHz": 1.14, "highest_NQR_line_MHz": 0.245}, "Sc2": {"Vzz_1e21_V_per_m2": 0.13, "asymmetry": 0.07, "isotope": "45Sc", "quadrupole_coupling_size_MHz": 0.682, "highest_NQR_line_MHz": 0.146}, "Sc3": {"Vzz_1e21_V_per_m2": 0.23, "asymmetry": 0.17, "isotope": "45Sc", "quadrupole_coupling_size_MHz": 1.25, "highest_NQR_line_MHz": 0.266}, "As": {"Vzz_1e21_V_per_m2": 0.42, "asymmetry": 0.23, "Vzz_axis": "at 54° to its shortest bond (to Sc)", "isotope": "75As", "quadrupole_coupling_size_MHz": 3.16, "highest_NQR_line_MHz": 1.59}, "P": {"Vzz_1e21_V_per_m2": 0.29, "asymmetry": 0.36}, "S1": {"Vzz_1e21_V_per_m2": -0.94, "asymmetry": 0.18, "isotope": "33S", "quadrupole_coupling_size_MHz": 1.58, "highest_NQR_line_MHz": 0.795}, "S2": {"Vzz_1e21_V_per_m2": -0.81, "asymmetry": 0.15, "isotope": "33S", "quadrupole_coupling_size_MHz": 1.35, "highest_NQR_line_MHz": 0.679}}}, "ground_state": {"method": "r²SCAN", "program": "dft", "energy_above_hull_meV_per_atom": 9, "magnetic_order": "none"}, "notes_on_the_results": {"notes": ["By Löwdin's projections, As's p orbital along the axis of Vzz holds 1.40 electrons, and the two across it 1.38 each on average. These counts move charge from anions to cations, so they compare only between sites with like neighbours, and to about 0.03 electron. In our tests an imbalance of under 0.2 electron followed the gradient poorly.", "At Sc1, Sc2, Sc3, P, S1 and S2, a coarser mesh of k-points may change the gradient by up to a quarter, or by 0.04 × 10²¹ V/m² where it is small."]}, "run_times": {"this_property": ["r²SCAN single point with electric field gradients, 2 runs (12 atoms): 14 s (450 k-points) and 24 s (972 k-points) on 16 vCPUs (AMD EPYC).", "r²SCAN single point (12 atoms, 450 k-points): 20 s on 16 vCPUs (AMD EPYC).", "Together these used 15 vCPU-minutes."]}}